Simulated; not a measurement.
{"material": "amorphous Ti₀.₈Si₀.₂O₂ on 4H-SiC", "family": "amorphous insulators on GaN and silicon carbide", "design": {"channel": "4H-SiC", "host": "Ti", "guest": "Si", "share": 0.2, "nitrogen": 0}, "what": "band alignment of amorphous Ti₀.₈Si₀.₂O₂ on 4H-SiC(0001)", "method": "The line-up is the mean of 10 stacks in r²SCAN, and the insulator's edges are the median of 6 vibrating cells in dielectric-dependent PBE0. All were quenched with the learned potential PET-MAD. The channel's edges are HSE06's, with spin–orbit coupling. The code is our DFT code, but for the channel's lattice and spin–orbit shift and the permittivity, which are VASP's. The interfaces are abrupt, with no interlayer. A stack has a gap if r²SCAN gives it over 0.3 eV at its one k-point. The others are averaged in, and the barriers are unsound if they are the majority. VASP is version 6.6.1, in our patched build r9 for the channel, and our patched build r10 for the permittivity. Stacks and cells of the glass are tested by their structures, with limits of our own, and those that fail are left out of the means. A stack fails if no chain of bonds leads through its insulator, if it holds a molecule of N₂, or if it partly crystallised. A cell of the glass fails for either of the last two reasons, and also counts as partly crystallised if neighbouring cations' bond-order vectors q₆ overlap by over 0.5 on average. One with a bond between two anions is also run in r²SCAN on 2×2×2 k-points, and fails unless it has a gap of at least 0.5 eV there. Any that fail several tests are counted under only one. The method's own check against measurements was made without these tests. In 4 of the 6 cells of the glass that count, the conduction edge passes over a different number of empty levels in the snapshot than at rest, so its shift with the vibrations is partly a change of level. PET-MAD gives forces in two ways, as the gradient of its energy and by a quicker direct prediction, which needn't agree with it. The glass alone was quenched with the gradient. The stacks, and the glasses in the method's own check against measurements, were quenched with the direct forces. On average, the middles of the stacks' films are 99% as dense as the glass. The optical permittivity is from r²SCAN in VASP.", "check_against_measurements": {"summary": "Barriers for holes were compared with 18 photoemission values from three groups, mostly of simple oxides on GaN. A change of insulator within one group's values was 0.63 eV off, against 1.03 eV for predicting no change, but among the metal oxides alone it was hardly better than predicting no change. Barriers for electrons failed the same check (1.6 eV off, no better than no change), and oxynitrides, the interface's own dipole and the other properties are unchecked.", "properties": {"barrier for holes": {"bar": "missed, with an error in a change of 0.63 eV, where 0.5 was allowed and predicting no change gives 1.03", "least_change_taken_as_resolved": "0.65 eV"}}, "failed": {"barrier for electrons": "an error in a change of 1.63 eV, against a bar of 0.50 and 1.60 for predicting no change"}}, "known_limit": "Against 12 measured cases on GaN and SiC, ten of this method's conduction edges were within about 0.8 eV, as often high as low. MgO's was about 3 eV too low, and that of an oxide of Al and Ti 1.5 eV too high. So a change in the barrier for electrons between insulators was no better than predicting none.", "caveats": ["By our own rule, a cell is partly crystallised if its cations' strongest Bragg peak is over half a perfect crystal's. Glassy ones have 0.15 to 0.4 of it, and some lie between.", "The hybrid's gaps of these glasses can miss those of real films by about 2 eV either way. Silica's is 9.9 eV against a measured 8.9 (Afanas'ev and Stesmans, 2000), and MgO's barriers on GaN are 2.3 eV for holes and 0.1 for electrons, against a measured 1.2 and 2.8 (Supardan and colleagues, 2019)."], "percent_of_stacks_with_a_gap": 100.0, "channel_gap_ev": 3.137, "values": {"electron_barrier_ev": 0.201, "hole_barrier_ev": 2.325, "insulator_gap_ev": 5.663, "density_g_cm3": 2.712, "optical_permittivity": 3.551}, "standard_errors_of_sampling": {"electron_barrier_ev": 0.092, "hole_barrier_ev": 0.104, "insulator_gap_ev": 0.099, "density_g_cm3": 0.032, "optical_permittivity": 0.052}, "tests_of_the_structures": {"stacks": {"calculated": 10, "passed": 10}, "cells_of_the_glass": {"calculated": 6, "passed": 6}}, "definitions": "The barrier for holes is the channel's valence edge less the insulator's, and that for electrons is the insulator's conduction edge less the channel's. By our own rule, the glass's valence edge passes over one filled level for every 20 anions, which in oxides usually puts it 0.2 to 0.7 eV under the highest, and with nitrogen can put it further. Its conduction edge passes over up to as many empty levels that are spread over fewer than ten atoms.", "run_times": ["r²SCAN and HSE06 on the channel's crystal in our DFT code (8 atoms): 8 s on 16 vCPUs (Intel Xeon).", "melt and quench of the insulator on the channel with PET-MAD, 10 runs (285 atoms): 580 to 1,775 s each on 16 vCPUs (AMD EPYC, Intel Xeon).", "r²SCAN relaxation of the stack in our DFT code, 10 runs (381 atoms): 153 to 373 s each on 16 vCPUs (AMD EPYC, Intel Xeon).", "melt, quench and vibrations of the glass with PET-MAD, on its energy's gradient, 6 runs (105 atoms): 3,309 to 5,382 s each on 4 vCPUs (AMD EPYC, Intel Xeon).", "r²SCAN relaxation of the glass in our DFT code, 6 runs (105 atoms): 160 to 700 s each on 16 vCPUs (AMD EPYC).", "levels of the glass in our DFT code, once with HSE06 and twice with dielectric-dependent PBE0, 6 runs (105 atoms): 289 to 649 s each on 16 vCPUs (AMD EPYC, Intel Xeon)."]}